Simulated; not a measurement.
{"formula": "Hf3SiN", "space_group": "Cmcm", "property": "surface energy and work function", "of": {"face": "(0 0 1)", "terminations": ["HfSi, with Hf at 1.66 Å beneath it as cut", "Hf, with N at 0.46 Å beneath it as cut"]}, "method": {"name": "r²SCAN on a slab", "program": "dft", "known_error": "In our r²SCAN tests, work functions were 0.2 eV too low on average and up to 0.7 (37 faces of 16 crystals), and five elements' mean surface energies within 21% of measurement; compounds' are untested."}, "notes": ["The surface stress is rough: in our test on one face of a metal, it went from 0.8 to 1.9 N/m with the mesh and the thickness.", "The cut breaks 26.7 Hf–Hf (3.17 to 3.32 Å), 16.0 Hf–Si (2.73 to 2.85 Å) and 5.3 Hf–N (2.21 Å) bonds per nm², for the two new faces together.", "The slab's two sides differ, so its energy and stress are their means, and any pair of numbers is in the order of the terminations.", "The slab is bare and stoichiometric. A learned potential (PET-OMat) chose its cut and starting positions, from which r²SCAN relaxed it, with its middle held. A reconstruction may have been missed, and no other thickness was tried.", "The values leave out spin–orbit coupling."], "structure": {"cell": {"a": 3.405, "b": 10.983, "c": 8.46}, "sites": [["Hf", "4c", 0, 0.0579, 0.25], ["Hf", "8f", 0, 0.3674, 0.054], ["Si", "4c", 0, 0.7453, 0.25], ["N", "4a", 0, 0, 0]], "relaxed_in": "r²SCAN", "starting_structure": "a calculated one, made by putting other elements into a structure from the Materials Project or the Crystallography Open Database and relaxing it with the learned potential PET-OMat", "slab": {"atoms": 20, "thickness_A": 16.9, "surface_cell": {"a": 3.4, "b": 5.75, "gamma": 72.8}}}, "values": {"mean_surface_energy_J_per_m2": 2.41, "work_function_eV": [3.82, 3.52], "mean_tensile_surface_stress_averaged_over_directions_N_per_m": 2.9, "outer_atoms_move_out_from_slab_middle_A": [{"Hf": -0.1, "Si": 0.01}, {"Hf": -0.12}]}, "ground_state": {"method": "r²SCAN", "program": "dft", "energy_above_hull_meV_per_atom": 0, "magnetic_order": "none"}, "run_times": {"this_property": ["The learned potential PET-OMat, first guess at the structure, which DFT may not use (10 atoms): 8 s on 4 vCPUs (Intel Xeon).", "The learned potential PET-OMat, screening and relaxations of candidate slabs, 3 runs (at most 112 atoms): from 34 s (1 face) to 4.0 min (13 faces) on 16 vCPUs (AMD EPYC), summing to 5.2 min.", "r²SCAN relaxation in a fixed cell (50 atoms, 25 k-points, cell with vacuum, 6 steps): 6 s on one H100 GPU.", "r²SCAN relaxation in a fixed cell, 2 runs (cell with vacuum): 2.1 min (20 atoms, 121 k-points, 6 steps) and 2.4 min (70 atoms, 20 k-points, 5 steps) on 16 vCPUs (Intel Xeon).", "r²SCAN single point (50 atoms, 56 k-points, cell with vacuum): 7.4 min on 4 vCPUs (Intel Xeon Platinum 8124M).", "r²SCAN single point, 3 runs: from 46 s (20 atoms, 256 k-points, cell with vacuum) to 1.8 min (70 atoms, 35 k-points, cell with vacuum) on 16 vCPUs, summing to 3.4 min.", "r²SCAN single point, 2 runs (10 atoms): 66 s (1,456 k-points) and 2.8 min (2,048 k-points) on 4 vCPUs (Intel Xeon).", "Together these used 4.2 vCPU-hours and 6 s of an H100.", "These runs were for 3 cuts of its faces together."]}}